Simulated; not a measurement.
{"formula": "Cu2CdGeS4", "space_group": "Pmn2_1", "property": "point defect", "of": {"defect": "N on S's site", "site": ["S", "2a", 0, 0.7047, 0.3523]}, "method": {"name": "DD-RSH-CAM supercell at one k-point, with the atoms held where r²SCAN left them after a search in PBEsol, and corrected for its size", "program": "VASP 6.6.1, with our DFT code for the band gap and the permittivities, and pydefect 0.10.1 for the correction", "known_error": "Four deep acceptors' levels were 0.4 to 1.2 eV deeper than measured."}, "notes": ["Only the nearest neighbours are listed, so longer bonds may be left out.", "The remaining notes are on the crystal's structure and ground state.", "r²SCAN puts Cu's and Ag's filled d levels too high, so such a compound's gap is typically 0.6 to 1.1 eV too narrow, and can close."], "caution": "Some of these results are doubtful; see the notes after them.", "structure": {"cell": {"a": 7.698, "b": 6.536, "c": 6.293}, "sites": [["Cu", "4b", 0.2494, 0.172, 0], ["Cd", "2a", 0, 0.3423, 0.498], ["Ge", "2a", 0, 0.6776, 0.9958], ["S", "2a", 0, 0.3451, 0.9027], ["S", "2a", 0, 0.7047, 0.3523], ["S", "4b", 0.2304, 0.8449, 0.863]], "relaxed_in": "r²SCAN", "starting_structure": "a measured one from the Crystallography Open Database"}, "values": {"host_band_gap_eV": 2.23, "stable_charges": [0, -1], "further_charges_may_be_stable": true, "transition_levels": [{"charges": "0/-1", "above_valence_band_eV": 1.38, "below_conduction_band_eV": 0.85}]}, "ground_state": {"method": "r²SCAN", "program": "our DFT code", "energy_above_hull_meV_per_atom": 0, "magnetic_order": "none"}, "notes_on_the_results": {"notes": ["Charges from +1 to −1 were calculated, in a supercell of 64 atoms whose images lie 11.9 Å apart. There, at one mean-value k-point, away from Γ, VASP relaxed eight defect structures with PBEsol, and then, with r²SCAN, the best at each charge that the defect held. A relaxation stops, often at its first step in the second functional, once it is predicted to gain under 4 meV more in the first or 8 meV in the second, and that gain is counted. One that runs out of steps may have up to 50 meV left. The size correction (after Kumagai and Oba) uses a static permittivity of 9.8 to 10.7 by axis. Of three sites it is on the one that is lowest at a charge of −1, by 0.01 and 0.03 eV in PBEsol. Its other charges were started only there, and on another site its levels may differ.", "VASP then ran DD-RSH-CAM on three of the defect's structures and on the perfect cell, with the atoms held. Those are the states that were stable in r²SCAN or might become so, and the hybrid hasn't tested any other charge. The valence-band top is the perfect cell's highest level, moved by r²SCAN's step from its k-point to the true top, and the gap of 2.2 eV is DD-RSH-CAM's by our DFT code. DD-RSH-CAM's share of exact exchange falls from 100% at short range to 13% at long range, which is the inverse of the crystal's electronic permittivity, and is half way between at 0.4 Å. In our tests DD-RSH-CAM gives Cu₂O its measured gap, but makes those of CuCl, CuBr and CuI 0.5 to 0.8 eV too wide.", "As the Fermi level rises through the gap, the defect's charge goes from 0 to −1. (0/−1) lies 1.38 eV above the valence-band top and 0.85 eV below the conduction-band bottom. No positive state was found to be stable in the gap (but no starting structure put a second hole into the first one's distortion).", "Counting from the valence-band top, the study from r²SCAN's energies, in HSE06's gap of 1.7 eV, has (0/−1) at 0.49 eV. That puts (0/−1) 1.18 eV below HSE06's conduction-band bottom. That study's energy at a charge of 0 isn't plain r²SCAN's, whose self-interaction tends to spread a carrier. The trapped hole's energy is taken from its orbital, as calculated in the same structure without that carrier.", "At a charge of −1, it has 1 Ge at 1.82 Å, 2 Cu at 1.98 Å and 1 Cd at 2.20 Å, where S had 1 Ge at 2.25 Å, 2 Cu at 2.29 Å and 1 Cd at 2.54 Å. At a charge of 0, with one unpaired electron and 83% of the atoms' spin on one Cu, it has 1 Ge at 1.84 Å, 2 Cu at 1.94 Å and 1 Cd at 2.24 Å, where S had 1 Ge at 2.25 Å, 2 Cu at 2.29 Å and 1 Cd at 2.54 Å.", "At a charge of 0, DD-RSH-CAM leaves a force of 1.4 eV/Å, net of any in the perfect cell, on an atom, so that state might gain up to some tenths of an eV by relaxing. With self-interaction taken out, the study in r²SCAN traps a hole 0.49 eV from the valence-band top, at a charge of 0. Methods can differ by half an eV or more on such a carrier, even on one structure."]}, "run_times": {"this_property": ["Our DFT code, r²SCAN DFPT permittivity and Born charges with their ground state (16 atoms, 72 k-points, 504-point k-mesh for the density and further k-points of its own for the field's response): 3.6 min on 16 vCPUs (AMD EPYC).", "Our DFT code, RPA@r²SCAN dielectric matrix at one q-point with its ground state (16 atoms, 2 k-points, 1,321 empty bands, 150 eV screening cutoff): 35 s on 16 vCPUs (AMD EPYC).", "Our DFT code, DD-RSH-CAM single point (16 atoms, 54 k-points): 3.0 min on 16 vCPUs (AMD EPYC).", "Our DFT code, r²SCAN single point (16 atoms, 36 k-points): 9 s on 4 vCPUs (AMD EPYC).", "Our DFT code, HSE06 single point (16 atoms, 54 k-points): 75 s on 16 vCPUs (AMD EPYC).", "Our DFT code, r²SCAN single point with band energies (16 atoms, 64 k-points, bands at 4 k-points): 14 s on 4 vCPUs (AMD EPYC).", "Our DFT code, r²SCAN DFPT Γ-point phonons, permittivity and Born charges with their ground state (16 atoms, 72 k-points, 504-point k-mesh for the density and further k-points of its own for the field's response): 3.0 min on 16 vCPUs (AMD EPYC).", "pydefect, finite-size charge corrections, 12 runs: 1 to 3 s each on 4 vCPUs, summing to 25 s.", "Its runs, timed or not, include those on the perfect crystal, and the semilocal search for the defect's structures."]}}